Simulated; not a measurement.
{"formula": "Sr2GeO4", "space_group": "Fddd", "property": "point defect", "of": {"defect": "Al on Ge's site"}, "method": {"name": "HSE06 supercell at one k-point, with the atoms held where r²SCAN left them after a search in PBEsol, and corrected for its size", "program": "VASP 6.6.1, with our DFT code for the band gap and the permittivities, and pydefect 0.10.1 for the correction", "known_error": "Only two deep acceptors' levels were checked, which were 0.06 and 0.13 eV deeper than measured; it binds localised holes less deeply than our study in r²SCAN, by up to 2 eV in the widest gaps."}, "notes": ["Charges from +1 to −1 were calculated, in a supercell of 56 atoms whose images lie 10.5 Å apart. There, at one mean-value k-point, away from Γ, VASP relaxed ten defect structures with PBEsol, and then, with r²SCAN, the best at each charge that the defect held. A relaxation stops, often at its first step in the second functional, once it is predicted to gain under 4 meV more in the first or 8 meV in the second, and that gain is counted. One that runs out of steps may have up to 50 meV left. The size correction (after Kumagai and Oba) uses a static permittivity of 7.5 to 9.4 by axis.", "This Al has no valence electron left to give once the defect's charge is −1, so at +1 the further holes are on the host's atoms. Only the nearest neighbours are listed, so longer bonds may be left out.", "The remaining notes are on the crystal's structure and ground state.", "The gap in r²SCAN is typically 20 to 30% too narrow, by our tests."], "caution": "Some of these results are doubtful; see the notes after them.", "structure": {"origin_choice": 2, "cell": {"a": 6.574, "b": 10.463, "c": 13.05}, "sites": [["Sr", "16f", 0.125, 0.439, 0.125], ["Ge", "8a", 0.125, 0.125, 0.125], ["O", "32h", 0.0327, 0.2689, 0.4441]], "relaxed_in": "r²SCAN", "starting_structure": "a calculated one from the Alexandria database"}, "values": {"host_band_gap_eV": 5.23, "stable_charges": [1, 0, -1], "transition_levels": [{"charges": "+1/0", "above_valence_band_eV": 0.79, "below_conduction_band_eV": 4.44}, {"charges": "0/-1", "above_valence_band_eV": 1.41, "below_conduction_band_eV": 3.83}]}, "ground_state": {"method": "r²SCAN", "program": "our DFT code", "energy_above_hull_meV_per_atom": 22, "magnetic_order": "none"}, "notes_on_the_results": {"notes": ["VASP then ran HSE06 on three of the defect's structures and on the perfect cell, with the atoms held. Those are the states that were stable in r²SCAN or might become so, and the hybrid hasn't tested any other charge. The valence-band top is the perfect cell's highest level, moved by r²SCAN's step from its k-point to the true top, and the gap of 5.2 eV is HSE06's by our DFT code.", "As the Fermi level rises through the gap, the defect's charge goes from +1 to 0, then −1. (+1/0) lies 0.79 eV above the valence-band top and 4.44 eV below the conduction-band bottom. (0/−1) lies 1.41 eV above the valence-band top and 3.83 eV below the conduction-band bottom.", "Counting from the valence-band top, the study from r²SCAN's energies, in the same gap, has (+1/0) unsettled at 0.01 eV; (0/−1) at 1.97 eV. That study's energy at a charge of 0 isn't plain r²SCAN's, whose self-interaction tends to spread a carrier. The trapped hole's energy is taken from its orbital, as calculated in the same structure without that carrier.", "At a charge of −1, it has 4 O at 1.78 Å, where Ge had 4 O at 1.77 Å. At a charge of 0, with one unpaired electron and 94% of the atoms' spin on two O, it has 4 O at 1.74 to 1.78 Å, where Ge had 4 O at 1.77 Å. At a charge of +1, it has 4 O at 1.69 to 1.81 Å, where Ge had 4 O at 1.77 Å, and lies 0.3 Å off the site, and two O have formed a bond of 1.55 Å.", "With self-interaction taken out, the study in r²SCAN traps a hole 1.97 eV from the valence-band top, at a charge of 0. Methods can differ by half an eV or more on such a carrier, even on one structure.", "In the study in r²SCAN, the last hole at a charge of +1 is bound hardly more deeply, if at all, than one that traps itself in the perfect crystal, which gains 0.73 eV with its self-interaction avoided. So it may belong or pass to the host, and that charge may not be stable. HSE06 often makes so wide a gap too narrow, by a few tenths of an eV or, in the widest, by over 2 eV, so levels may lie further from one edge or both than is given, and one just inside the true gap may be missed.", "The remaining notes are on the crystal's structure and ground state.", "The crystal lies 22 meV per atom above another structure of this formula, one from the Materials Project in space group Pna2_1."]}, "run_times": {"this_property": ["Our DFT code, r²SCAN single point (14 atoms, 45 k-points): 10 s on 4 vCPUs (AMD EPYC).", "Our DFT code, HSE06 single point with band energies (14 atoms, 3×3×3 k-mesh, bands at 2 k-points): 27 s on 16 vCPUs (AMD EPYC).", "Our DFT code, r²SCAN single point with band energies (14 atoms, 5×5×5 k-mesh, bands at 4 k-points): 11 s on 4 vCPUs (AMD EPYC).", "Our DFT code, r²SCAN DFPT Γ-point phonons, permittivity and Born charges with their ground state (14 atoms, 45 k-points, further k-points of its own for the field's response): 28 s on 16 vCPUs (AMD EPYC).", "pydefect, finite-size charge corrections, 16 runs: 2 to 3 s each on 4 vCPUs, summing to 43 s.", "Its runs, timed or not, include those on the perfect crystal, and the semilocal search for the defect's structures."]}}